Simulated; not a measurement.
{"formula": "C14H12CdN4O5S2", "space_group": "C2/c", "property": "electric field gradients and quadrupole couplings", "method": {"name": "r²SCAN+rVV10", "program": "dft", "known_error": "In our tests on 74 crystals, 83 quadrupole couplings of various elements lay typically 10% from the measured ones, and within 25% four times in five, though small ones can be far off."}, "notes": ["The gradients are for atoms at rest. Vzz is the tensor's principal value of largest size. A coupling is the size of eQVzz/h, for the isotope's tabulated quadrupole moment Q (Stone, IAEA, INDC(NDS)-0833, 2021). A site's number counts its element's sites in the structure's order.", "Our tests had no ²H, and no ¹⁴N in a molecule. Where water or a CH₃, NH₃ or NH₄ group turns, a measured coupling is an average, and can be far smaller.", "The remaining notes are on the crystal's structure and ground state.", "The gap in r²SCAN+rVV10 is typically 20 to 30% too narrow, by our tests."], "caution": "Some of these results are doubtful; see the notes after them.", "values": {"sites": {"Cd": {"Vzz_1e21_V_per_m2": 6.76, "asymmetry": 0.34}, "C1": {"Vzz_1e21_V_per_m2": 3.78, "asymmetry": 0.8}, "C2": {"Vzz_1e21_V_per_m2": 4.21, "asymmetry": 0.12}, "C3": {"Vzz_1e21_V_per_m2": 1.82, "asymmetry": 0.92}, "C4": {"Vzz_1e21_V_per_m2": 3.21, "asymmetry": 0.07}, "C5": {"Vzz_1e21_V_per_m2": 3.57, "asymmetry": 0.65}, "C6": {"Vzz_1e21_V_per_m2": 3.85, "asymmetry": 0.74}, "C7": {"Vzz_1e21_V_per_m2": -3.25, "asymmetry": 0.05}, "O1": {"Vzz_1e21_V_per_m2": -14.3, "asymmetry": 0.82, "isotope": "17O", "quadrupole_coupling_size_MHz": 8.88, "highest_NQR_line_MHz": 2.42}, "O2": {"Vzz_1e21_V_per_m2": -12.9, "asymmetry": 0.47, "isotope": "17O", "quadrupole_coupling_size_MHz": 8.0, "highest_NQR_line_MHz": 2.31}, "O3": {"Vzz_1e21_V_per_m2": 12.6, "asymmetry": 0.18, "isotope": "17O", "quadrupole_coupling_size_MHz": 7.8, "highest_NQR_line_MHz": 2.33}, "N1": {"Vzz_1e21_V_per_m2": -7.46, "asymmetry": 0.21, "Vzz_axis": "at 60° to its shortest bond (to C)", "isotope": "14N", "quadrupole_coupling_size_MHz": 3.69, "highest_NQR_line_MHz": 2.96}, "N2": {"Vzz_1e21_V_per_m2": -3.29, "asymmetry": 0.33, "Vzz_axis": "towards a neighbouring C", "isotope": "14N", "quadrupole_coupling_size_MHz": 1.63, "highest_NQR_line_MHz": 1.36}, "H1": {"Vzz_1e21_V_per_m2": 3.91, "asymmetry": 0.13, "isotope": "2H", "quadrupole_coupling_size_MHz": 0.27, "highest_NQR_line_MHz": 0.211}, "H2": {"Vzz_1e21_V_per_m2": 2.86, "asymmetry": 0.02, "isotope": "2H", "quadrupole_coupling_size_MHz": 0.197, "highest_NQR_line_MHz": 0.149}, "H3": {"Vzz_1e21_V_per_m2": 2.64, "asymmetry": 0.14, "isotope": "2H", "quadrupole_coupling_size_MHz": 0.182, "highest_NQR_line_MHz": 0.143}, "H4": {"Vzz_1e21_V_per_m2": 2.85, "asymmetry": 0.05, "isotope": "2H", "quadrupole_coupling_size_MHz": 0.197, "highest_NQR_line_MHz": 0.15}, "H5": {"Vzz_1e21_V_per_m2": 2.76, "asymmetry": 0.06, "isotope": "2H", "quadrupole_coupling_size_MHz": 0.191, "highest_NQR_line_MHz": 0.146}, "H6": {"Vzz_1e21_V_per_m2": 2.67, "asymmetry": 0.07, "isotope": "2H", "quadrupole_coupling_size_MHz": 0.185, "highest_NQR_line_MHz": 0.142}, "S": {"Vzz_1e21_V_per_m2": 21.1, "asymmetry": 0.25, "isotope": "33S", "quadrupole_coupling_size_MHz": 35.4, "highest_NQR_line_MHz": 17.9}}}, "structure": {"cell": {"a": 24.252, "b": 9.835, "c": 7.176, "beta": 91.37}, "sites": [["Cd", "4c", 0.25, 0.25, 0], ["C", "8f", 0.0497, 0.1304, 0.3923], ["C", "8f", 0.0718, 0.3723, 0.3329], ["C", "8f", 0.0859, 0.2355, 0.3157], ["C", "8f", 0.1071, 0.4697, 0.2646], ["C", "8f", 0.1346, 0.2017, 0.2268], ["C", "8f", 0.1549, 0.4276, 0.1796], ["C", "8f", 0.2175, 0.0767, 0.6116], ["O", "4e", 0, 0.6389, 0.25], ["O", "8f", 0.0078, 0.1601, 0.4788], ["O", "8f", 0.0642, 0.0041, 0.3611], ["N", "8f", 0.1681, 0.2962, 0.1593], ["N", "8f", 0.2396, 0.0226, 0.0619], ["H", "8f", 0.0031, 0.2997, 0.6449], ["H", "8f", 0.0338, 0.4023, 0.3974], ["H", "8f", 0.0372, 0.0573, 0.923], ["H", "8f", 0.0969, 0.4235, 0.7742], ["H", "8f", 0.1469, 0.0966, 0.2103], ["H", "8f", 0.1837, 0.5, 0.1229], ["S", "8f", 0.1866, 0.2141, 0.6813]], "relaxed_in": "r²SCAN+rVV10", "starting_structure": "a measured one from the Crystallography Open Database"}, "ground_state": {"method": "r²SCAN+rVV10", "program": "dft", "energy_above_hull_meV_per_atom": 228, "magnetic_order": "none"}, "notes_on_the_results": {"notes": ["By Löwdin's projections, N1's p orbital along the axis of Vzz holds 1.59 electrons, and the two across it 1.18 each on average; N2's p orbital along the axis of Vzz holds 1.46 electrons, and the two across it 1.26 each on average. These counts move charge from anions to cations, so they compare only between sites with like neighbours, and to about 0.03 electron. In our tests such counts followed large changes of a gradient, but not always those of about 10%.", "Where the asymmetry is near 1, Vzz's sign and axis say little.", "The remaining notes are on the crystal's structure and ground state.", "Its volume ends 6% smaller than in the measured structure from which it began. The calculation leaves out thermal and zero-point expansion."]}, "run_times": {"this_property": ["r²SCAN+rVV10 single point with electric field gradients (76 atoms, 48 k-points): 33 s on 16 vCPUs (AMD EPYC).", "r²SCAN+rVV10 single point (76 atoms, 48 k-points): 48 s on 16 vCPUs (AMD EPYC).", "Together these used 22 vCPU-minutes."]}}